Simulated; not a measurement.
{"formula": "Y3Co2Ni", "space_group": "P4/mmm", "property": "optical response and colour of a metal", "method": {"name": "r²SCAN", "program": "dft", "known_error": "In our tests on 21 metals, its reflectance near 633 nm missed the measured one by 4 percentage points in the median, but by 19 to 28 in copper, TiN and AuAl₂, and in an earlier test by 38 in VN."}, "notes": ["The spectrum is that of independent particles, without local fields or spin–orbit coupling. The free electrons' damping isn't calculated, but taken as 0.1 eV. The transitions between bands are smeared by 0.1 eV, and their lifetimes, which would smooth peaks and dips, are left out.", "A reflectance is a flat surface's at normal incidence, and the colour is that of its mirror reflection in daylight. They and ε are means over polarisations. The film is free-standing and has that mean ε, and the sunlight is AM1.5G. The sphere is far smaller than the wavelength, and a value for a range is a mean over photon energy.", "These are the figures of the magnetic order that is given, and can change much with that order. The plasma energy and colour can be far off if the moments are false.", "The lowest plasmon is taken as the first energy at which ε₁ rises through zero with an ε₂ under 2, or under 5 if that zero is sharp. The strongest peak of energy loss can lie far higher. Over 8 eV ε₁ often grazes zero, so the plasmon can be many eV wide, and another zero could have counted. Its energy hasn't been tested against measurement.", "The remaining notes are on the crystal's structure and ground state.", "r²SCAN puts the magnetic metals Cr, Fe and Co too low in energy beside many of their compounds, so one that has been made can seem unstable, most of all where that element is among its competing phases.", "r²SCAN can give a metal moments that are too large, or that the real one lacks, and can choose the wrong order."], "structure": {"cell": {"a": 3.389, "c": 10.1}, "sites": [["Y", "1a", 0, 0, 0], ["Y", "2g", 0, 0, 0.3331], ["Co", "2h", 0.5, 0.5, 0.1709], ["Ni", "1d", 0.5, 0.5, 0.5]], "relaxed_in": "r²SCAN", "starting_structure": "a calculated one from the Alexandria database"}, "values": {"unscreened_plasma_energy_of_free_electrons_eV": 4.43, "least_unscreened_plasma_energy_over_polarisations_eV": 4.2, "polarisation_of_plasmon_and_onset": "none, as they are those of the mean ε", "lowest_plasmon_eV": 10.39, "interband_onset_eV": null, "reflectance_percent": {"450 nm": 46, "550 nm": 47, "633 nm": 49, "650 nm": 48}, "permittivity_at_633_nm": {"ε1": 2.7, "ε2": 17}, "interband_ε2": {"0.5 eV": 19, "0.75 eV": 16, "1 eV": 14, "1.25 eV": 19, "1.5 eV": 19, "2 eV": 17, "3 eV": 12, "5 eV": 9.4}, "colour_CIELAB": {"L*": 74, "a*": 3, "b*": 2, "C*": 3}, "sunlight_absorbed_by_an_opaque_piece_percent": 48, "daylight_through_a_10_nm_film_percent": 30, "width_of_hyperbolic_range_eV": 0.0, "absorption_of_a_small_sphere_in_water_um2_per_um3": {"400 to 700 nm": 16, "700 to 1350 nm": 7.2}, "mean_interband_ε2_from_800_to_2500_nm": 17}, "ground_state": {"method": "r²SCAN", "program": "dft", "energy_above_hull_meV_per_atom": 25, "magnetic_order": "ferromagnetic"}, "notes_on_the_results": {"notes": ["The free electrons' plasma energy is 4.43 eV (4.5 across c and 4.2 along c). The mean ε₁ first rises through zero at 1.04 eV, but with an ε₂ of 17 that is too damped to count as a plasmon. The lowest zero that is sharp, or has little loss, is the plasmon at 10.39 eV.", "Up to 8 eV, the mean ε₂ of the transitions between bands has a local peak of 19 at 1.4 eV. It is already over 1 at 0.3 eV, the lowest energy that is looked at, so no onset is given. A clear window, in which it stays under 1 just above the plasmon, is looked for only where the plasmon lies under 5 eV.", "At 633 nm, depending on the polarisation, it reflects 48% across c and 51% along c, a contrast of 3 points.", "The absorption of a small sphere of it in water has no strong, clear peak between 0.5 and 5 eV, but rises to 52 μm² per μm³ by 5 eV. The sphere's plasmon needs ε₁ near −3.5 and a small ε₂.", "From 2.04 eV to 2.35 eV, ε₁ is negative for one polarisation and positive for another, and that is the widest of several such stretches. But to count as hyperbolic it has to be larger in size than ε₂ in both, and no such range is 0.05 eV wide. Within that stretch it comes nearest at 2.24 eV, where ε is 1.8 + 15i across c and −1.7 + 13i along c."]}, "run_times": {"this_property": ["r²SCAN single point with independent-particle optics (6 atoms, 726 k-points, 363-point k-mesh for the optics, 111 bands, k·p interpolation between the k-points, spin-polarised): 1.8 min on 4 vCPUs (AMD EPYC)."]}}